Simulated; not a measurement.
{"formula": "Mo3Se4", "space_group": "R-3", "property": "electric field gradients and quadrupole couplings", "method": {"name": "r²SCAN", "program": "dft", "known_error": "In our tests on 74 crystals, 83 quadrupole couplings of various elements lay typically 10% from the measured ones, and within 25% four times in five, though small ones can be far off."}, "notes": ["The gradients are for atoms at rest. Vzz is the tensor's principal value of largest size. A coupling is the size of eQVzz/h, for the isotope's tabulated quadrupole moment Q (Stone, IAEA, INDC(NDS)-0833, 2021). A site's number counts its element's sites in the structure's order."], "caution": "Some of these results are doubtful; see the notes after them.", "values": {"sites": {"Mo": {"Vzz_1e21_V_per_m2": 3.21, "asymmetry": 0.55, "Vzz_axis": "towards a neighbouring Se", "isotope": "95Mo", "quadrupole_coupling_size_MHz": 1.71, "highest_NQR_line_MHz": 0.486}, "Se1": {"Vzz_1e21_V_per_m2": -6.12, "asymmetry": 0.0}, "Se2": {"Vzz_1e21_V_per_m2": -8.19, "asymmetry": 0.71}}}, "structure": {"cell": {"a": 9.735, "c": 11.356}, "sites": [["Mo", "18f", 0.0149, 0.164, 0.3994], ["Se", "6c", 0, 0, 0.2206], ["Se", "18f", 0.0118, 0.3753, 0.2501]], "relaxed_in": "r²SCAN", "starting_structure": "a measured one from the Crystallography Open Database"}, "ground_state": {"method": "r²SCAN", "program": "dft", "energy_above_hull_meV_per_atom": 38, "magnetic_order": "none"}, "notes_on_the_results": {"notes": ["By Löwdin's projections, Mo's d orbitals hold 5.19 electrons, and dxy + dx²−y² − (dxz + dyz)/2 − dz² is +0.08, with z along the axis of Vzz. These counts move charge from anions to cations, so they compare only between sites with like neighbours, and to about 0.03 electron. A positive imbalance makes Vzz more positive, but uneven p orbitals, which aren't counted, often outweigh it.", "At Se1 and Se2, a coarser mesh of k-points may change the gradient by up to a quarter, or by 0.04 × 10²¹ V/m² where it is small.", "The remaining notes are on the crystal's structure and ground state.", "Its volume ends 5% larger than in the measured structure from which it began, which is beyond the usual error."]}, "run_times": {"this_property": ["r²SCAN single point with electric field gradients, 2 runs (14 atoms): 9 s (275 k-points) and 17 s (648 k-points) on 16 vCPUs (AMD EPYC).", "r²SCAN single point (14 atoms, 275 k-points): 13 s on 16 vCPUs (AMD EPYC).", "Together these used 10 vCPU-minutes."]}}